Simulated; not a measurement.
{"formula": "Sr2PtGa", "space_group": "P2_1/m", "property": "relaxed structure and formation energy", "method": {"name": "r²SCAN", "program": "our DFT code", "known_error": "On alloys and other crystals with few anions or none in our tests, it missed measured formation enthalpies by 0.05 eV per atom and volumes by 1.5% on average. Its competing phases and elements may have used any of our builds. Put on one zero, their energies agreed within 0.13 meV per atom in nine of ten, but about one magnetic run in fifty ended in another state."}, "notes": ["A learned potential took the relaxation's first steps, and DFT finished it. No distortion of lower symmetry was looked for, except any that an order of spins or orbitals brings, so the crystal may be unstable against one.", "The values with spin–orbit coupling rest on a further run, with no atom moved and the spins started along c. All the others leave it out. In our tests on six compounds, our DFT code and VASP differed by 0.01 eV per atom on average in the coupling's effect on the formation energy.", "The hull is built from a list of measured and predicted phases of these elements, in the same method. Most of those were relaxed by a learned potential and then loosely by DFT, which in a few left the potential's cell as it was.", "In our tests the cohesive energies of 22 transition metals missed by 0.4 eV per atom on average, and a compound carries its elements' errors in proportion.", "The states at the Fermi level are averaged over about 0.1 eV.", "A label such as Sr1 counts that element's sites, in the structure's order.", "The formation energy is relative to fcc Sr (ferromagnetic in r²SCAN, unlike the real metal; the moments lower that metal by about 8 meV per Sr atom), fcc Pt and α-Ga."], "caution": "Some of these results are doubtful; see the notes after them.", "structure": {"cell": {"a": 6.066, "b": 4.392, "c": 8.995, "beta": 104.56}, "sites": [["Sr", "2e", 0.2061, 0.25, 0.4265], ["Sr", "2e", 0.7255, 0.25, 0.93], ["Pt", "2e", 0.1679, 0.25, 0.7764], ["Ga", "2e", 0.6657, 0.25, 0.275]], "relaxed_in": "r²SCAN", "before_relaxation": {"source": "a calculated one from the Alexandria database", "space_group": "P2_1/m", "cell": {"a": 6.099, "b": 4.468, "c": 8.976, "beta": 105.57}, "sites": [["Sr", "2e", 0.2072, 0.25, 0.4289], ["Sr", "2e", 0.725, 0.25, 0.9276], ["Pt", "2e", 0.172, 0.25, 0.7767], ["Ga", "2e", 0.6632, 0.25, 0.2746]]}}, "values": {"formation_energy_eV_per_atom": -0.736, "energy_above_hull_meV_per_atom": 11, "cohesive_energy_eV_per_atom": 3.76, "band_gap_eV": 0.0, "states_at_fermi_level_per_eV_per_atom": 0.51, "unenhanced_sommerfeld_coefficient_mJ_per_K2_per_mol_of_atoms": 1.2, "density_g_per_cm3": 6.3, "volume_Å3_per_atom": 28.99, "magnetic_order": "ferromagnetic", "kind_of_order_is_decided_in_this_method": false, "net_moment_μB_per_formula_unit": 0.31, "formation_energy_with_spin_orbit_eV_per_atom": -0.714, "band_gap_with_spin_orbit_eV": 0.0, "states_at_fermi_level_with_spin_orbit_per_eV_per_atom": 0.57, "dimensions_of_bonding": 3, "is_polar": false, "nearest_neighbours_Å": {"Pt–Ga": 2.51, "Sr–Ga": 3.21, "Sr–Pt": 3.21}, "neighbours": {"Sr1": "3 Pt (1 at 3.21 and 2 at 3.35 Å), 4 Ga (1 at 3.22 and 3 at 3.40 Å) and 6 Sr (2 at 3.81, 2 at 3.99 and 2 at 4.11 Å)", "Sr2": "3 Ga (1 at 3.21 and 2 at 3.41 Å), 4 Pt (1 at 3.31, 1 at 3.32 and 2 at 3.37 Å) and 6 Sr (2 at 3.92, 2 at 3.95 and 2 at 3.99 Å)", "Pt": "2 Ga at 2.51 Å (122° apart) and 7 Sr at 3.21 to 3.37 Å", "Ga": "2 Pt at 2.51 Å (122° apart) and 7 Sr at 3.21 to 3.41 Å"}, "lowest_mixture_of_other_formulas": [{"formula": "Sr3Pt2Ga2", "space_group": "Pbcm", "share_of_atoms": 0.654, "formation_energy_eV_per_atom": -0.828, "structure_is_by_analogy": true}, {"formula": "Sr7Pt3", "space_group": "Pnma", "share_of_atoms": 0.211, "formation_energy_eV_per_atom": -0.664, "structure_is_from": "the Materials Project"}, {"formula": "Sr8Ga7", "space_group": "P2_13", "share_of_atoms": 0.136, "formation_energy_eV_per_atom": -0.481, "structure_is_from": "the Materials Project"}], "energy_above_that_mixture_meV_per_atom": 11}, "notes_on_the_results": {"notes": ["Another structure of this formula, one from Alexandria in space group R3m, lies 3 meV per atom below the crystal, which counts as a tie, and its volume is about 16% larger.", "The magnetic order is undecided, since the lowest states are too close to rank with confidence. DFT often gives a metal weak moments that the real one lacks, so this one's may not be real."]}, "run_times": {"relaxation_and_ground_state": ["The learned potential PET-MAD, first guess at the structure, which DFT may not use (8 atoms): 15 s on 4 vCPUs (AMD EPYC).", "Our DFT code, r²SCAN single point, 8 runs (8 atoms): from 10 s (144 k-points, light settings) to 28 s (144 k-points, spin-polarised, light settings) on 4 vCPUs (AMD EPYC), summing to 2.8 min.", "Our DFT code, r²SCAN single point, 6 runs: from 11 s (16 atoms, 72 k-points, spin-polarised, light settings) to 28 s (8 atoms, 384 k-points, spin-polarised) on 16 vCPUs (AMD EPYC), summing to 92 s.", "Our DFT code, r²SCAN relaxation, 4 runs (8 atoms): from 11 s (168 k-points, 5 steps) to 33 s (384 k-points, spin-polarised, 4 steps) on 16 vCPUs (AMD EPYC), summing to 94 s.", "Our DFT code, r²SCAN single point with band energies (8 atoms, 384 k-points, bands at 272 k-points, spin-polarised): 28 s on 16 vCPUs (AMD EPYC).", "Our DFT code, r²SCAN single point with density of states (8 atoms, 80 k-points, 640-point k-mesh for the density of states, spin-polarised): 14 s on 16 vCPUs (AMD EPYC).", "Our DFT code, r²SCAN+SOC single point with density of states (8 atoms, 80 k-points, 640-point k-mesh for the density of states): 63 s on 16 vCPUs (AMD EPYC).", "Together these used 90 vCPU-minutes."]}}